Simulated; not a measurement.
{"formula": "La2C2Se", "space_group": "C2/c", "property": "orbital make-up of the electronic states", "method": {"name": "r²SCAN, with Löwdin's projections of the states", "program": "our DFT code", "known_error": "In our tests on 61 crystals, our DFT code and VASP agreed within 0.05 eV on a centre and 1 point on a share nine times in ten, but another choice of orbitals often changes a share by 10 to 60% of itself, and typically moves a centre by 0.1 eV, or by 0.3 for an early metal's d and 0.7 for a metal's p."}, "notes": ["Our DFT code projects the states on free atoms' orbitals, made orthogonal by Löwdin's method, and our own script averages over energy, so counts and shares are approximate.", "A shell's centre is the mean energy of the middle 80% of its filled states, over all its element's atoms, and its marks are the means around their 10% and 90% points. Its count includes its share of the bonds, so a formally empty shell has one too.", "Energies are from the Fermi level, and states are counted down to −12 eV, or −17 for La 5d, C 2p and Se 4p. A shell may have gaps between its marks, so its centre is a mean and needn't be a level. Weight in a distant band can pull a mark far out, and the centre too.", "Densities of states are of both spins, and are converged to about 5%, except beside narrow peaks and in dips. Those at the Fermi level are averaged over about 0.1 eV, so beside a steep edge they take in its tail.", "The rest of the states lies in shells that aren't named, such as most elements' outer s, or in no orbital, as between the atoms. Most metals' empty p shells aren't projected on, so their neighbours' counts and shares take in part of that weight.", "The d shell of La is wide enough to take in part of the neighbours' states, so its weight in the filled states and at the Fermi level can be too high.", "The f shell of La is empty in the free atom, so its count is mixed in from other states, and its weight in the filled states and at the Fermi level depends much on the projection.", "These states are calculated without spin–orbit coupling, which would split Se 4p."], "values": {"filled_shells": {"La 5d": {"electrons_per_atom": 1.8, "centre_eV": null, "lower_mark_eV": null, "upper_mark_eV": -0.4}, "La 4f": {"electrons_per_atom": 0.2, "centre_eV": -2.3, "lower_mark_eV": -5.2, "upper_mark_eV": -0.2}, "C 2p": {"electrons_per_atom": 3.0, "centre_eV": null, "lower_mark_eV": null, "upper_mark_eV": -1.9}, "Se 4p": {"electrons_per_atom": 4.6, "centre_eV": -3.39, "lower_mark_eV": -4.4, "upper_mark_eV": -2.7}}, "states_at_the_fermi_level_per_eV_per_atom": 0.27, "mean_states_per_eV_per_atom_in_ranges_from_the_fermi_level": {"−1.5 to 0 eV": 0.26, "−0.3 to 0 eV": 0.33, "0 to 0.3 eV": 0.35, "0 to 1.5 eV": 0.42}, "shares_at_the_fermi_level_percent": {"La 5d": 52, "C 2p": 30, "La 4f": 12, "Se 4p": 4, "the rest": 2}, "states_at_the_fermi_level_per_eV_per_atom_of_its_element": {"La 5d": 0.36, "La 4f": 0.081, "C 2p": 0.2, "Se 4p": 0.05}}, "structure": {"cell": {"a": 14.47, "b": 4.287, "c": 7.23, "beta": 102.14}, "sites": [["La", "8f", 0.1402, 0.2015, 0.1415], ["C", "8f", 0.2283, 0.3672, 0.5297], ["Se", "4e", 0, 0.712, 0.25]], "relaxed_in": "r²SCAN", "starting_structure": "a calculated one from the Alexandria database"}, "ground_state": {"method": "r²SCAN", "program": "our DFT code", "energy_above_hull_meV_per_atom": 0, "magnetic_order": "none"}, "notes_on_the_results": {"notes": ["Part of La 5d lies far down, among the s bands, which pull its lower mark down to −8.8 eV, and can pull its centre too, which comes out at −3.25 eV, so neither is given as a value.", "Part of C 2p lies far down, among the s bands, which pull its lower mark down to −9.0 eV, and can pull its centre too, which comes out at −4.35 eV, so neither is given as a value.", "Within 1.5 eV of the Fermi level the density of states, per eV and atom and averaged over about 0.1 eV, is highest (0.88) at the upper end of that range. Within 1.5 eV of the Fermi level it is lowest (0.043) at the lower end of that range."]}, "run_times": {"this_property": ["Our DFT code, r²SCAN single point with density of states (10 atoms, 405 k-points, 2,560-point k-mesh for the density of states): 55 s on 16 vCPUs (AMD EPYC)."]}}